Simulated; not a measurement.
{"formula": "Li2VTeO6", "space_group": "Pnn2", "property": "Bader charges", "method": {"name": "r²SCAN, with Bader's analysis of the density", "program": "our DFT code", "known_error": "In our tests on over 100 crystals, our DFT code's and VASP's mean charges of an element differed by 0.01 e in the median, and by about 0.3 e at most, in perchlorates, where our DFT code's match a calculation with all the electrons."}, "notes": ["A Bader charge is not an oxidation state: in a salt it's usually smaller, and in an alloy it also counts how the atoms share the space.", "Our own script averages the atoms' charges, and gives any maximum of the density on a bond between two like atoms of a non-metal or metalloid to those atoms.", "The values leave out spin–orbit coupling.", "The remaining notes are on the crystal's structure and ground state.", "r²SCAN can choose the wrong magnetic order, or give one to a crystal that really has none."], "caution": "The crystal's structure or ground state is in some doubt; see the notes after the results.", "values": {"mean_charges_e": {"Li": 0.91, "V": 2.23, "Te": 3.42, "O": -1.24}, "mean_basin_volumes_Å3": {"Li": 3.0, "V": 6.9, "Te": 8.6, "O": 13.4}}, "structure": {"cell": {"a": 4.862, "b": 5.075, "c": 8.238}, "sites": [["Li", "2a", 0, 0, 0], ["Li", "2b", 0, 0.5, 0.3892], ["V", "2a", 0, 0, 0.5968], ["Te", "2b", 0, 0.5, 0.7866], ["O", "4c", 0.2016, 0.3286, 0.6119], ["O", "4c", 0.201, 0.8244, 0.7734], ["O", "4c", 0.2462, 0.3513, 0.946]], "relaxed_in": "r²SCAN", "starting_structure": "a calculated one from the Open Quantum Materials Database"}, "ground_state": {"method": "r²SCAN", "program": "our DFT code", "energy_above_hull_meV_per_atom": 51, "magnetic_order": "antiferromagnetic"}, "notes_on_the_results": {"notes": ["The remaining notes are on the crystal's structure and ground state.", "Another structure of this formula, one built by analogy with a form of Li₂TiTeO₆, in space group Pc, lies 12 meV per atom below the crystal.", "Without a U, the gap in r²SCAN of a compound with moments on an open d shell can be several times too narrow."]}, "run_times": {"this_property": ["Our DFT code, r²SCAN single point with Bader charges (40 atoms, 200 k-points, spin-polarised): 2.3 min on 16 vCPUs (Intel Xeon)."]}}